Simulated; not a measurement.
{"formula": "CaRhSn2", "space_group": "Cmcm", "property": "electric field gradients and quadrupole couplings", "method": {"name": "r²SCAN", "program": "dft", "known_error": "In our tests on 74 crystals, 83 quadrupole couplings of various elements lay typically 10% from the measured ones, and within 25% four times in five, though small ones can be far off."}, "notes": ["The gradients are for atoms at rest. Vzz is the tensor's principal value of largest size. A coupling is the size of eQVzz/h, for the isotope's tabulated quadrupole moment Q (Stone, IAEA, INDC(NDS)-0833, 2021).", "Spin–orbit coupling is left out, which can move the gradients at and beside Sn. In our tests it moved some heavy elements' by next to nothing, and Bi's in Bi₂Se₃ by over half."], "caution": "Some of these results are doubtful; see the notes after them.", "structure": {"cell": {"a": 4.374, "b": 10.904, "c": 7.452}, "sites": [["Ca", "4c", 0, 0.0664, 0.25], ["Rh", "4c", 0, 0.7905, 0.25], ["Sn", "8f", 0, 0.3545, 0.0476]], "relaxed_in": "r²SCAN", "starting_structure": "a calculated one from the Materials Project"}, "values": {"sites": {"Ca": {"Vzz_1e21_V_per_m2": -2.49, "asymmetry": 0.85, "Vzz_axis": "along b (towards a neighbouring Rh)", "isotope": "43Ca", "quadrupole_coupling_size_MHz": 2.46, "highest_NQR_line_MHz": 0.486}, "Rh": {"Vzz_1e21_V_per_m2": -4.23, "asymmetry": 0.72}, "Sn": {"Vzz_1e21_V_per_m2": 14.3, "asymmetry": 0.31}}}, "ground_state": {"method": "r²SCAN", "program": "dft", "energy_above_hull_meV_per_atom": 0, "magnetic_order": "none"}, "notes_on_the_results": {"notes": ["At Rh and Sn, a coarser mesh of k-points may change the gradient by up to a quarter, or by 0.04 × 10²¹ V/m² where it is small.", "Where the asymmetry is near 1, Vzz's sign and axis say little."]}, "run_times": {"this_property": ["r²SCAN single point with electric field gradients, 2 runs (8 atoms): 8 s (1,080 k-points) and 16 s (2,240 k-points) on 16 vCPUs (AMD EPYC)."]}}